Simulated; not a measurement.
{"formula": "BiAuO3", "space_group": "Pbcm", "property": "Mössbauer parameters", "of": {"nucleus": "197Au"}, "method": {"name": "r²SCAN", "program": "dft", "known_error": "Those of linear gold(I) were 11 to 38% too small, and those of square-planar gold(III) up to 1.9 mm/s off, most of all where the measured one is near zero."}, "notes": ["Spin–orbit coupling is left out, which can move the gradients at and beside Bi and Au. In our tests it moved some heavy elements' by next to nothing, and Bi's in Bi₂Se₃ by over half."], "caution": "The crystal's structure or ground state is in some doubt; see the notes after the results.", "structure": {"cell": {"a": 4.057, "b": 13.06, "c": 5.599}, "sites": [["Bi", "4d", 0.2044, 0.0765, 0.25], ["Au", "4d", 0.4119, 0.8293, 0.25], ["O", "4c", 0.3461, 0.25, 0], ["O", "8e", 0.2299, 0.5732, 0.5109]], "relaxed_in": "r²SCAN", "starting_structure": "a guess, made by putting other elements into another crystal's structure, and relaxing or resizing it with learned potentials"}, "values": {"sites": {"Au": {"isomer_shift_mm_per_s": null, "quadrupole_splitting_mm_per_s": 2.08, "Vzz_1e21_V_per_m2": 19.6, "asymmetry": 0.16, "Vzz_axis": "at 86° to its shortest bond (to O)"}}}, "ground_state": {"method": "r²SCAN", "program": "dft", "energy_above_hull_meV_per_atom": 5, "magnetic_order": "none"}, "notes_on_the_results": {"notes": ["The parameters are for atoms at rest. Velocities are for the γ ray of 77.3 keV. The splitting has the sign of eQVzz, for the ground level's tabulated quadrupole moment Q of +547 mb (Stone, IAEA, INDC(NDS)-0833, 2021).", "At Au the isomer shift comes out as +1.55 mm/s.", "By Löwdin's projections in the DFT code, Au's d orbitals hold 9.00 electrons, and dxy + dx²−y² − (dxz + dyz)/2 − dz² is −0.67, with z along the axis of Vzz. These counts move charge from anions to cations, so they compare only between sites with like neighbours, and to about 0.03 electron. A positive imbalance makes Vzz more positive, but uneven p orbitals, which aren't counted, often outweigh it.", "The isomer shift is against a source in Pt, from the density at the nucleus by a straight line that is fitted to the measured shifts of 12 sites. It misses those by nearly a fifth of their range, so the shift isn't given as a value.", "The remaining notes are on the crystal's structure and ground state.", "In our tests on compounds of Rh, Ir, Pd, Pt or Au with oxygen or a halogen, so narrow a gap in r²SCAN was typically 45 to 65% narrower than HSE06's, which may itself be too wide."]}, "run_times": {"this_property": ["r²SCAN single point with electric field gradients (20 atoms, 140 k-points): 49 s on 4 vCPUs (Intel Xeon).", "r²SCAN single point (20 atoms, 140 k-points): 39 s on 4 vCPUs (AMD EPYC).", "Together these used 5.9 vCPU-minutes."]}}